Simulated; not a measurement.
{"formula": "SrPd7Sb2P2", "space_group": "C2/m", "property": "Mössbauer parameters", "of": {"nucleus": "121Sb"}, "method": {"name": "r²SCAN", "program": "dft", "known_error": "In our tests its isomer shifts missed 16 measured ones by 0.5 mm/s on average, and its quadrupole couplings missed 83 measured ones of various elements, three of them Sb's, by 10% in the median."}, "notes": ["The parameters are for atoms at rest. Velocities are for the γ ray of 37.13 keV. The coupling is eQVzz, for the ground level's tabulated quadrupole moment Q of −543 mb (Stone, IAEA, INDC(NDS)-0833, 2021).", "The isomer shift is against InSb, from the density at the nucleus by a straight line that is fitted to the measured shifts of 16 sites. In our tests that line put InSb itself at +0.47 mm/s, and not at zero. How well it ranks similar crystals hasn't been tested.", "Spin–orbit coupling is left out, which can move the gradients at and beside Sb. In our tests it moved some heavy elements' by next to nothing, and Bi's in Bi₂Se₃ by over half."], "structure": {"cell": {"a": 5.982, "b": 5.924, "c": 12.833, "beta": 93.77}, "sites": [["Sr", "2a", 0, 0, 0], ["Pd", "2b", 0, 0.5, 0], ["Pd", "4i", 0.3686, 0, 0.5906], ["Pd", "8j", 0.1304, 0.244, 0.742], ["Sb", "4i", 0.156, 0, 0.4009], ["P", "4i", 0.4007, 0, 0.826]], "relaxed_in": "r²SCAN", "starting_structure": "a calculated one from the Alexandria database"}, "values": {"sites": {"Sb": {"isomer_shift_mm_per_s": -0.62, "quadrupole_coupling_mm_per_s": 4.56, "Vzz_1e21_V_per_m2": -10.4, "asymmetry": 0.72, "Vzz_axis": "at 16° to its shortest bond (to Pd)"}}}, "ground_state": {"method": "r²SCAN", "program": "dft", "energy_above_hull_meV_per_atom": 105, "magnetic_order": "none"}, "notes_on_the_results": {"notes": ["By Löwdin's projections, Sb's valence shell holds 1.69 s and 3.26 p electrons, of which the p orbital along the axis of Vzz holds 1.16 electrons, and the two across it 1.05 each on average. These counts move charge from anions to cations, so they compare only between sites with like neighbours, and to about 0.03 electron. In our tests an imbalance of under 0.2 electron followed the gradient poorly. In a few test crystals an s electron was worth about −19 mm/s of shift, and a p electron +1."]}, "run_times": {"this_property": ["r²SCAN single point with electric field gradients, 2 runs (12 atoms): 23 s (400 k-points) and 30 s (864 k-points) on 16 vCPUs (Intel Xeon).", "r²SCAN single point (12 atoms, 400 k-points): 33 s on 16 vCPUs (Intel Xeon).", "Together these used 23 vCPU-minutes."]}}